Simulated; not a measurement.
{"what": "The passage of one Ar atom from the gas through graphene with a 16-atom hole (four rings, fused as in pyrene) whose 10 rim atoms are replaced by O.", "series": ["Gases through graphene with a 16-atom hole (four rings, fused as in pyrene) whose 10 rim atoms are replaced by O (the gas changes)", "Ar through openings in graphene (the opening changes)"], "method": "Plane-wave PAW DFT in VASP 6.6.1, with Gaussian smearing of 0.05 eV, and a correction of the energy for the cell's dipole. Structures, and every value that names no other method, are from r²SCAN+rVV10 on a shifted 2×2 k-mesh, at its own lattice constant. Structures, paths and vibrations are on quicker settings (450 eV, coarser grids and softer datasets), and the values under energies are single points at 500 eV. At each minimum and top the next lower total moment was tried too. So was the next higher, if the free guest and the empty sheet have that much, if moments were opposed, or if the gap for turning a spin was under 1.2 eV. Where a low-lying state had two or more unpaired electrons on separate atoms, one start with those opposed was tried as well. The values of HSE06+D3(BJ), rev-vdW-DF2, RPBE+D3(0) are single points at those structures, from r²SCAN+rVV10's lowest spin state and any of another total within 0.4 eV, and not their own minima or saddles. D3 is added by the library dftd3, with no three-body term. Each value under energies includes the change that r²SCAN+rVV10 gave on a shifted 4×4 k-mesh. The periodic cell is neutral, with one guest, and the sheet free-standing, with no substrate or field. Spin is collinear, with no spin–orbit coupling. Energies are static, with no zero-point or thermal terms, except where they say so.", "search": "The learned potential PET-MAD-S 1.6 proposed the structures. It relaxed the gas from 36 random places and turns within the sheet, each at a fixed height and within 4.1 Å of the defect's middle, and from ten above it. From 1 of the lowest of those in which the gas and the sheet stayed whole, it pulled the gas out to both sides, which gave 1 whole way through. r²SCAN+rVV10 followed the lowest from end to end, by our own optimiser: each image was relaxed across the path, with a spring to its proposed place, and the saddles of any highest humps were then converged with no spring. A saddle's order was tested only in the gas's own vibrations. Minima were relaxed in r²SCAN+rVV10 with every atom free and the cell fixed. No way was tried on which the gas comes out in pieces or changes atoms with the sheet, and reactions weren't searched for, so a lower route or minimum may exist.", "lab_check": "This kind missed four of its five marks against measurements, in r²SCAN+rVV10, one of them only for want of two rates. The barriers out of bilayer silica's cage for Ar, Kr and Xe are 1% under, 11% over and 22% over those that we infer from release temperatures on Ru (Zhong et al., Adv. Funct. Mater. 29, 1806583), so their rise from Ar to Xe is 57% too steep. Ten wells on graphene are 19% deeper in all than values scaled from graphite's, and neon's twice as deep. Three wells' heights are within 4%. Of twelve measured limits on rates through perfect sheets, ten are met, and for two we have no rate. We found no measured barrier for a known vacancy, boundary or hole, so those are unchecked.", "known_errors": "The search can miss a lower path or minimum. Eight random cases were searched again, harder and from another seed: seven gave the same within 2 meV, and one a top 16% higher. In cells 1.8 times as large, three cases on graphene and h-BN had tops and wells within 7%. The other functionals are at the main one's lattice constant, so part of their spread is strain. In graphene and h-BN, RPBE gains about 0.8 eV for each Å by which the sheet's bonds lengthen in all, which can be most of a low barrier, and rev-vdW-DF2 a third of that. On the chalcogenides that turns the relaxations' noise into up to 0.01 eV, or all of helium's well. ", "definitions": "Energies count from the free, relaxed gas and the empty sheet, unless they say otherwise. The path runs from above the sheet to below it. A height is that of the gas's centre of mass over the sheet's middle plane, as that lies about the opening. A well is a minimum in which the gas is whole, and none of its atoms lies within 1.2 times their covalent radii's sum of one of the sheet's. A minimum that fails that test counts as bonded, but for a noble gas's. The energy that is simply called the well's is that of the lowest before the path's first hump, or where the faces are alike, of any deeper one after its last, whose mirror image would come first. One within the opening is any between the first and last humps, and can lie outside the sheet. The contacts are the shortest, and the tightest for the atoms' covalent radii, and needn't be whole shells. An element's widening is the mean move, away from the gas and within the sheet's plane, of its atom that is nearest to the gas and any up to 0.3 Å further.", "empty_sheet": {"cell": "C102O10", "lattice_constant_A": 2.456, "faces_are_alike": true, "widest_straight_channel_radius_to_the_nuclei_A": 3.94, "buckling_A": 0.0, "cell_moment_muB": 0, "about": "This is the lowest form that was found from starts near the plain cut. One whose atoms have hopped to other sites could be lower.", "largest_move_as_the_opening_relaxed_A": 0.09}, "free_gas": {"moment_muB": 0}, "outcome": "In r²SCAN+rVV10 the path's images show no hump of over 0.02 eV, so no saddle was climbed.", "energies": {"well_over_the_free_gas_eV": {"r²SCAN+rVV10": -0.08, "HSE06+D3(BJ)": -0.08, "rev-vdW-DF2": -0.074, "RPBE+D3(0)": -0.079}}, "agreement": {"well_over_the_free_gas": "The 4 functionals span 0.006 eV (8% of r²SCAN+rVV10's value), and agree on the sign."}, "well": {"height_A": 1.55, "from_the_axis_A": 1.67, "closest_contacts_A": ["Ar to O 3.42", "Ar to O 3.50", "Ar to O 3.59"], "bader_charge_e": 0.0, "largest_move_of_a_sheet_atom_A": 0.0, "cell_moment_muB": 0}, "path": {"about": "In r²SCAN+rVV10 on the quicker settings and the coarser mesh, with the smearing's entropy. Here energies count from the first image, in which the gas is already near the sheet, at about -0.03 eV from the free gas. The images include the saddles that were climbed. The others are only roughly relaxed, on springs, and can lie a few per cent over those. Of two humps that mirror each other only one was climbed.", "images_height_A": [3.0, 2.46, 1.91, 1.36, 0.82, 0.27, -0.27, -0.82, -1.36, -1.91, -2.46, -3.0], "images_eV": [0.0, -0.01, -0.02, -0.04, -0.05, -0.05, -0.05, -0.05, -0.04, -0.02, -0.01, 0.0]}, "structures": {"about": "Cartesian positions in Å, from r²SCAN+rVV10, of the guest and then of 30 of the sheet's atoms about its way.", "cell": [[19.648, 0.0, 0.0], [-9.824, 17.016, 0.0], [0.0, 0.0, 14.0]], "empty": ["C -3.02 4.57 0.00", "O -1.75 3.91 0.00", "C -3.05 6.00 0.00", "O 1.75 -3.91 0.00", "C 3.02 -4.57 0.00", "C -0.61 4.66 0.00", "O 0.53 3.90 0.00", "C -0.61 6.02 0.00", "O 4.25 -2.45 0.00", "O 4.26 0.44 0.00", "C 5.47 -0.33 0.00", "O 3.11 2.41 0.00", "C 4.34 1.80 0.00", "C 1.81 4.55 0.00", "C 3.03 3.84 0.00", "C 1.84 5.99 0.00", "C -6.72 -0.36 0.00", "C -4.27 -4.59 0.00", "C -5.52 -2.48 0.00", "C -5.47 0.33 0.00", "O -4.26 -0.44 0.00", "C -5.45 1.74 0.00", "C -3.03 -3.84 0.00", "C -1.81 -4.55 0.00", "C -4.34 -1.80 0.00", "O -3.11 -2.41 0.00", "O -4.25 2.45 0.00", "C -4.23 3.85 0.00", "O -0.53 -3.90 0.00", "C 0.61 -4.66 0.00"], "well": ["Ar -1.41 0.88 1.55", "C -3.02 4.57 0.00", "O -1.75 3.91 0.00", "C -3.05 6.00 0.00", "O 1.75 -3.91 0.00", "C 3.02 -4.57 0.00", "C -0.61 4.66 0.00", "O 0.53 3.90 0.00", "C -0.61 6.02 0.00", "O 4.25 -2.45 0.00", "O 4.26 0.44 0.00", "C 5.47 -0.33 0.00", "O 3.11 2.41 0.00", "C 4.34 1.80 0.00", "C 1.81 4.55 0.00", "C 3.03 3.84 0.00", "C 1.84 5.99 0.00", "C -6.72 -0.36 0.00", "C -4.27 -4.59 0.00", "C -5.52 -2.48 0.00", "C -5.47 0.33 0.00", "O -4.26 -0.44 0.00", "C -5.45 1.74 0.00", "C -3.03 -3.84 0.00", "C -1.81 -4.55 0.00", "C -4.34 -1.80 0.00", "O -3.11 -2.41 0.00", "O -4.25 2.45 0.00", "C -4.23 3.85 0.00", "O -0.53 -3.90 0.00", "C 0.61 -4.66 0.00"]}, "run_times": ["r²SCAN+rVV10 relaxations of the perfect sheet's unit in VASP, at eight lattice constants (2 atoms): 292 s on 8 vCPUs (AMD EPYC).", "starting structures, relaxed by the learned potential PET-MAD-S 1.6, 2 runs (112 atoms): 82 to 288 s each on 4 vCPUs (AMD EPYC).", "r²SCAN+rVV10 relaxation in VASP, with any trials of other spin states, 6 runs (112 to 113 atoms): 4,163 to 12,838 s each on 16 vCPUs (AMD EPYC).", "a search for resting places and paths, by the learned potential PET-MAD-S 1.6 (113 atoms): 187 s on 8 vCPUs (Intel Xeon).", "r²SCAN+rVV10 relaxation of one image across its path, in VASP, 12 runs (113 atoms): 665 to 1,751 s each on 16 vCPUs (AMD EPYC, Intel Xeon).", "single points in VASP, with any trials of other spin states, by r²SCAN+rVV10, rev-vdW-DF2, RPBE+D3(0), 2 runs (112 to 113 atoms): 15,725 to 22,084 s each on 16 vCPUs (AMD EPYC).", "single points in VASP, with any trials of other spin states, by r²SCAN+rVV10, HSE06+D3(BJ), 2 runs (112 to 113 atoms): 8,677 to 10,370 s each on 32 vCPUs (AMD EPYC, Intel Xeon).", "single points in VASP, with any trials of other spin states, by r²SCAN+rVV10, rev-vdW-DF2, RPBE+D3(0) (1 atoms): 401 s on 8 vCPUs (AMD EPYC).", "single points in VASP, with any trials of other spin states, by r²SCAN+rVV10, HSE06+D3(BJ) (1 atoms): 309 s on 8 vCPUs (AMD EPYC).", "single points in VASP, with any trials of other spin states, by r²SCAN+rVV10 (1 atoms): 88 s on 8 vCPUs (AMD EPYC)."]}